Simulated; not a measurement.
{"formula": "LaCuO3", "space_group": "R-3c", "property": "surface energy and band edges", "of": {"face": "(1 0 -1 4)", "termination": "O, with LaCuO at 1.21 Å beneath it as cut"}, "method": {"name": "r²SCAN on a slab, with HSE06 for the band edges that are marked so", "program": "dft", "known_error": "Magnets with a gap are untested, and on ten faces of other crystals ionisation energies were on average 0.8 eV too low in r²SCAN and 0.4 eV off in HSE06, and up to 1.7 and 1.1 too low."}, "notes": ["The slab was started in the crystal's magnetic order, and no other was tried at the face.", "The band edges given are the crystal's own.", "The surface stress is rough: in our test on one face of a metal, it went from 0.8 to 1.9 N/m with the mesh and the thickness.", "The moments are sizes, for each element's outermost atoms, however deep those lie. Each is within a sphere whose radius is about 0.4 of its atom's shortest bond, so a change in that bond at the face changes the value by that alone.", "The cut breaks 28.3 La–O (2.72 to 3.04 Å) and 9.4 Cu–O (1.95 Å) bonds per nm², for the two new faces together.", "The slab's atoms weren't shaken in DFT, so any distortion that orders the orbitals at the face may have been missed. In our tests with a U on six faces whose ions have a choice of orbitals, shaking lowered two surface energies, by 12 and 23%.", "The slab is bare and stoichiometric. A learned potential (PET-OMat) chose its cut and starting positions, from which r²SCAN relaxed it, with its middle held. A reconstruction may have been missed.", "The remaining notes are on the crystal's structure and ground state.", "The measured crystal that matches it was made under high pressure, and may be only metastable at normal pressure.", "r²SCAN can choose the wrong magnetic order, or give one to a crystal that really has none."], "caution": "Some of these results are doubtful; see the notes after them.", "values": {"surface_energy_J_per_m2": 1.23, "ionisation_energy_eV": 6.11, "electron_affinity_eV": 5.66, "ionisation_energy_hse06_eV": 6.75, "electron_affinity_hse06_eV": 5.02, "work_function_eV": 5.78, "gap_at_face_eV": 0.0, "tensile_surface_stress_averaged_over_directions_N_per_m": 1.6, "outer_atoms_move_out_from_slab_middle_A": {"O": -0.23}, "moment_within_spheres_of_topmost_atoms_μB": {"Cu": 0.21}, "their_moment_within_spheres_in_the_crystal_μB": {"Cu": 0.71}}, "structure": {"cell": {"a": 5.495, "c": 13.177}, "sites": [["La", "6a", 0, 0, 0.25], ["Cu", "6b", 0, 0, 0], ["O", "18e", 0.4471, 0, 0.25]], "relaxed_in": "r²SCAN", "starting_structure": "a measured one from the Crystallography Open Database", "slab": {"atoms": 60, "thickness_A": 16.3, "surface_cell": {"a": 5.49, "b": 7.72, "gamma": 90.0}}}, "ground_state": {"method": "r²SCAN", "program": "dft", "energy_above_hull_meV_per_atom": 0, "magnetic_order": "antiferromagnetic"}, "notes_on_the_results": {"notes": ["The slab has no gap. That may be because its faces have states of their own, but also because its d or f electrons have filled other orbitals than in the crystal, so all its values are doubtful.", "HSE06 was run on a mesh that is coarse for a slab with no gap, so its band edges are less sure.", "The remaining notes are on the crystal's structure and ground state.", "Without a U, the gap in r²SCAN of a compound with moments on an open d shell can be several times too narrow."]}, "run_times": {"this_property": ["The learned potential PET-OMat, first guess at the structure, which DFT may not use (10 atoms): 8 s on 4 vCPUs (Intel Xeon).", "The learned potential PET-OMat, screening and relaxations of candidate slabs, 3 runs (at most 96 atoms): from 81 s (1 face) to 3.1 min (13 faces) on 16 vCPUs, summing to 5.9 min.", "r²SCAN relaxation in a fixed cell, 11 runs (spin-polarised, cell with vacuum): from 4.4 min (40 atoms, 15 k-points, 7 steps) to 1.7 h (100 atoms, 15 k-points, 7 steps) on 16 vCPUs (AMD EPYC), summing to 4.9 h.", "r²SCAN relaxation in a fixed cell (40 atoms, 15 k-points, spin-polarised, cell with vacuum, 12 steps): 41 min on 32 vCPUs (AMD EPYC).", "r²SCAN single point, 12 runs (spin-polarised): from 35 s (20 atoms, 144 k-points) to 21 min (100 atoms, 18 k-points, cell with vacuum) on 16 vCPUs (AMD EPYC), summing to 80 min.", "HSE06 single point with band energies (10 atoms, 4×4×4 k-mesh, bands at 1 k-point, spin-polarised): 39 s on 16 vCPUs (AMD EPYC).", "r²SCAN single point with band energies, 2 runs (10 atoms, bands at 1 k-point, spin-polarised): 18 s (4×4×4 k-mesh) and 27 s (162 k-points) on 4 vCPUs (Intel Xeon).", "r²SCAN single point with band energies (100 atoms, 18 k-points, bands at 22 k-points, spin-polarised, cell with vacuum): 43 min on 16 vCPUs (AMD EPYC).", "HSE06 single point, 2 runs (40 atoms, 12 k-points, spin-polarised, cell with vacuum): 2.4 to 3.7 h each on 16 vCPUs (AMD EPYC).", "r²SCAN relaxation in a fixed cell, with its SCF unconverged (40 atoms, 15 k-points, spin-polarised, cell with vacuum, 3 steps): 13 min on 16 vCPUs (AMD EPYC).", "HSE06 single point, with its SCF unconverged (60 atoms, 6 k-points, spin-polarised, cell with vacuum): 13 min on 16 vCPUs (AMD EPYC).", "HSE06 single point, unfinished (60 atoms, 6 k-points, spin-polarised, cell with vacuum): 5.0 h on 16 vCPUs (AMD EPYC).", "Together these used 320 vCPU-hours.", "These runs were for 3 cuts of its faces together."]}}